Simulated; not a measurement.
{"formula": "Na6GaF12", "space_group": "R-3", "property": "effective masses", "method": {"name": "r²SCAN without spin–orbit coupling or phonons, as the bare bands' conductivity masses, averaged over each edge's carriers at 300 K", "program": "The DFT code and BoltzTraP2 26.3.1"}, "notes": ["A carrier's mass is the harmonic mean over directions.", "The distance to the next band is the least at one k-point, among the states within 0.1 eV of the edge.", "A density-of-states mass is that of one band with both spins which would hold as many carriers.", "The moments are held in their order, which a real crystal may have lost at 300 K. Another order, even of nearly the same energy, can halve or double a heavy mass.", "Coordinates of k are in the reciprocal axes of the conventional cell.", "The remaining notes are on the crystal's structure and ground state.", "Where the moments lie on non-metals, the gap in r²SCAN can be far narrower than a hybrid functional's.", "r²SCAN can choose the wrong magnetic order, or give one to a crystal that really has none."], "caution": "Some of these results are doubtful; see the notes after them.", "structure": {"cell": {"a": 9.693, "c": 9.13}, "sites": [["Na", "18f", 0.0564, 0.474, 0.3256], ["Ga", "3a", 0, 0, 0], ["F", "18f", 0.0419, 0.1819, 0.8883], ["F", "18f", 0.08, 0.2497, 0.3936]], "relaxed_in": "r²SCAN", "starting_structure": "a calculated one from the Alexandria database"}, "values": {"electron_mass_mₑ": 3.8, "electron_masses_by_direction_mₑ": {"in the ab plane": 4.3, "along c": 3.1}, "electron_density_of_states_mass_mₑ": 2.2, "effective_density_of_conduction_states_at_300_K_per_cm3": 8.1e+19, "conduction_bottom_at": "zone-boundary point k = (0, 1, 0.5)", "distance_to_the_next_conduction_band_of_its_spin_eV": 0.34, "distance_to_the_conduction_bottom_of_the_other_spin_eV": "over 5", "hole_mass_mₑ": 27, "hole_masses_by_direction_mₑ": {"in the ab plane": 23, "along c": 41}, "hole_density_of_states_mass_mₑ": 23, "effective_density_of_valence_states_at_300_K_per_cm3": 2.7e+21, "valence_top_at": "zone-boundary point k = (0, 1, 0.5)", "distance_to_the_next_valence_band_of_its_spin_eV": 0.0, "distance_to_the_valence_top_of_the_other_spin_eV": 0.02}, "ground_state": {"method": "r²SCAN", "program": "dft", "energy_above_hull_meV_per_atom": 31, "magnetic_order": "ferromagnetic"}, "notes_on_the_results": {"notes": ["Electrons, whose edge lies at the zone-boundary point k = (0, 1, 0.5): 4.26 mₑ in the ab plane and 3.08 along c, with a harmonic mean of 3.78. Their density-of-states mass, that of one band with both spins which would hold as many carriers as all their valleys do, is 2.19 mₑ. At the edge's own wavevector, the next band of its spin lies 0.53 eV higher. Among the states within 0.1 eV of the edge, that vertical distance falls to about 0.34 eV. The other spin's edge lies about 6.01 eV higher.", "The gap of these bands, 1.31 eV, is well under HSE06's, 3.15, so their edges may be other states than the real ones, or have other shapes."], "on_the_method": {"known_error": "We have no test on magnets or on bands as narrow as its electrons' and holes', whose masses depend strongly on the functional, and whose real carriers often hop as small polarons."}}, "run_times": {"this_property": ["r²SCAN single point with band energies, 4 runs (19 atoms, 160 k-points, spin-polarised): from 14 s (bands at 46 k-points) to 65 s (bands at 320 k-points) on 16 vCPUs (Intel Xeon), summing to 2.8 min.", "BoltzTraP2, band interpolation and Boltzmann transport (19 atoms, 19 bands, 242 irreducible k-points): 6 s on 4 vCPUs (Intel Xeon).", "Together these used 44 vCPU-minutes."]}}